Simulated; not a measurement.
{"formula": "Ga3Al2P3S3", "space_group": "Pmm2", "property": "surface energy and band edges", "of": {"face": "(0 0 1)", "terminations": ["2 Ga, with 2 P at 1.37 Å beneath it as cut", "PS2, with 2 Al at 1.33 Å beneath it as cut"]}, "method": {"name": "r²SCAN on a slab", "program": "dft"}, "notes": ["The cut breaks 4.7 Ga–P (2.35 Å) and 4.7 Ga–S (2.32 Å) bonds per nm², for the two new faces together.", "The slab's two sides differ, so its energy and stress are their means, and any pair of numbers is in the order of the terminations.", "The slab is bare and stoichiometric. A learned potential (PET-OMat) chose its cut.", "The remaining notes are on the crystal's structure and ground state.", "The gap in r²SCAN is typically 20 to 30% too narrow, by our tests."], "caution": "Some of these results are doubtful; see the notes after them.", "structure": {"cell": {"a": 3.784, "b": 11.364, "c": 5.423}, "sites": [["Ga", "1a", 0, 0, 0], ["Ga", "2h", 0.5, 0.1678, 0.492], ["Al", "2g", 0, 0.344, 0.9824], ["P", "1c", 0.5, 0, 0.7445], ["P", "2g", 0, 0.1737, 0.2393], ["S", "1b", 0, 0.5, 0.2175], ["S", "2h", 0.5, 0.3362, 0.7348]], "relaxed_in": "r²SCAN", "starting_structure": "a calculated one, made by putting other elements into a structure from the Materials Project or the Crystallography Open Database and relaxing it with the learned potential PET-OMat", "slab": {"atoms": 66, "thickness_A": 16.3, "surface_cell": {"a": 7.57, "b": 11.36, "gamma": 90.0}}}, "values": {"mean_surface_energy_J_per_m2": null, "ionisation_energy_eV": null, "electron_affinity_eV": null}, "ground_state": {"method": "r²SCAN", "program": "dft", "energy_above_hull_meV_per_atom": 37, "magnetic_order": "none"}, "notes_on_the_results": {"notes": ["As cut, the slab has an electric field inside, from a polar cut or from charge that passes between its sides, and it wasn't relaxed. Another termination of this face needn't have one. Such a field tilts a slab's levels, and makes its energy depend on its thickness. So its figures are unreliable, and none is given as a value."], "on_the_method": {"known_error": "None applies, since it gives no value."}}, "run_times": {"this_property": ["The learned potential PET-OMat, first guess at the structure, which DFT may not use (11 atoms): 11 s on 4 vCPUs (Intel Xeon).", "The learned potential PET-OMat, screening and relaxations of candidate slabs, 5 runs (at most 128 atoms): from 35 s (1 face) to 6.0 min (13 faces) on 16 vCPUs, summing to 11 min.", "r²SCAN single point, 9 runs: from 6 s (11 atoms, 12 k-points, cell with vacuum) to 20 s (22 atoms, 24 k-points, cell with vacuum) on 4 vCPUs (AMD EPYC), summing to 1.8 min.", "r²SCAN single point, 19 runs: from 17 s (66 atoms, 6 k-points, cell with vacuum) to 5.6 min (99 atoms, 30 k-points, cell with vacuum) on 16 vCPUs, summing to 30 min.", "r²SCAN relaxation in a fixed cell (11 atoms, 15 k-points, cell with vacuum, 5 steps): 10 s on 4 vCPUs (AMD EPYC).", "r²SCAN relaxation in a fixed cell (22 atoms, 15 k-points, cell with vacuum, 5 steps): 12 s on 16 vCPUs (Intel Xeon).", "r²SCAN single point with band energies (22 atoms, 24 k-points, bands at 33 k-points, cell with vacuum): 15 s on 16 vCPUs (AMD EPYC).", "r²SCAN single point with band energies, 2 runs (11 atoms, bands at 1 k-point): 7 s (36 k-points) and 7 s (32 k-points) on 4 vCPUs (AMD EPYC).", "HSE06 single point with band energies (11 atoms, 36 k-points, bands at 4 k-points): 9 s on 16 vCPUs (AMD EPYC).", "HSE06 single point (11 atoms, 12 k-points, cell with vacuum): 12 s on 16 vCPUs (AMD EPYC).", "Together these used 11 vCPU-hours.", "These runs were for 9 cuts of its faces together."]}}